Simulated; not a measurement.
{"title": "HF breaking the Ge–Ge back bond of (*Ge)₂(*GeF)GeF, on Ge(100)-(2×1), with one F on each dimer atom", "sort": "cleavage of a back bond", "process": "chemical etching, by neutral molecules or atoms in a vacuum, with no ions, light or solvent", "equation": "(*Ge)₂(*GeF)GeF + HF(g) → (*Ge)(*GeF)GeF₂ + *GeH", "notation": "A star marks an atom that is bound to the rest of the solid, a dot a dangling bond, and (g) one molecule or atom in the gas.", "surface": "Ge(100)-(2×1), with one F on each dimer atom. It was made from the H-ended face, with F in place of each H.", "molecules": ["HF, hydrogen fluoride"], "series": [{"series": "A molecule breaks one of a surface atom's bonds (the proton's relay: none; the surface: Ge(100)-(2×1), with one F on each dimer atom; the site: 1; the bond: to *Ge (a back bond); the atom's end groups: F; the atom's bonds to the solid: 3)", "what_changes": "the etchant", "here": "HF"}, {"series": "A molecule breaks one of a surface atom's bonds (the etchant: HF; the proton's relay: none; the surface: Ge(100)-(2×1), with one F on each dimer atom; the site: 1; the atom's end groups: F; the atom's bonds to the solid: 3; the kind of bond: one to the solid)", "what_changes": "the bond", "here": "to *Ge (a back bond)"}, {"series": "A molecule breaks one of a surface atom's bonds (the etchant: HF; the proton's relay: none; the atom's end groups: F; the atom's bonds to the solid: 3; the kind of bond: one to the solid)", "what_changes": "the surface and its site, and where an atom has unlike bonds the one that breaks", "here": "Ge(100)-(2×1), with one F on each dimer atom; site 1; (*Ge)₂(*GeF)GeF; bond to *Ge (a back bond)"}, {"series": "A molecule breaks one of a surface atom's bonds (the etchant: HF; the proton's relay: none; the surface: Ge(100)-(2×1), with one F on each dimer atom; the site: 1; the atom's end groups at first: F; the kind of bond: one to the solid; the earlier steps' gas: F₂)", "what_changes": "the number of earlier steps on that atom, and where an atom has unlike bonds the one that breaks", "here": "0, (*Ge)₂(*GeF)GeF, bond to *Ge (a back bond)"}, {"series": "A molecule breaks one of a surface atom's bonds (the etchant: HX; the proton's relay: none; the surface: Ge(100)-(2×1), with one X on each dimer atom; the site: 1; the bond: to *Ge (a back bond); the atom's end groups: X; the atom's bonds to the solid: 3)", "what_changes": "the halogen X", "here": "F"}], "method": {"slab": "The slab was cut from the bulk crystal, with 7 atomic layers and an H-capped back. The lowest 2 layers and their H are held. For this record DFT relaxed all but the 32 held atoms of the slab's 80 (Ge₅₆H₁₆F₈), in a periodic cell of 11.31 by 11.31 Å at 90° (1.28 nm²) that is 25 Å high. The cell's sides and the held atoms' places were set beforehand, with our DFT code, another plane-wave PAW code.", "dft": "Plane-wave PAW DFT in VASP 6.6.1, with a cutoff of 500 eV, a 2×2 mesh of k-points shifted from Γ by 0.5 and 0.5 of a step, Gaussian smearing of 0.01 eV and a dipole correction. Each gas is one molecule in a box, at the same cutoff. The PAW datasets are VASP's F_GW_new, Ge_GW, Ge_d and H_GW, whose projectors are applied in real space on slabs. Of an element's two, the one with the d shell as valence is for its atoms in the bonds that the search named, those that leave, those bound to N, O or F before the step, and a gas's. Structures were converged on r²SCAN+rVV10's own forces, to 0.045 eV/Å unless a doubt says otherwise, by our optimiser, in which a learned potential only chooses the next point. Each energy is then a single point from a fresh start, with its total moment held at a whole number. Where a closed shell on a slab had orbitals that polarise easily, or a narrow gap, a start with opposed moments was tried too, and a triplet if that won, if the gap was narrow or, in r²SCAN+rVV10, if one atom had filled and empty levels close together. A molecule with a small gap was tried at other total moments. Other methods began from r²SCAN+rVV10's moments, and on a slab kept an open shell's total. The lowest state is given, and that search can miss a lower one. The values in HSE06-D3(BJ), rev-vdW-DF2 and RPBE are such single points on r²SCAN+rVV10's structures, and not those methods' own minima or saddles. RPBE has no dispersion term, so can put a state that dispersion binds, as it does a large adsorbed molecule, far too high. The values on a finer k-mesh are single points on the same structures. Short launches in RPBE start each run, seed its spins, and print the charges of r²SCAN+rVV10's orbitals, which they then hold still. Their energies and forces, of which VASP can warn, aren't used. HSE06's exact exchange is on VASP's coarser grid (PRECFOCK = Fast), which by an estimate puts about 1% of such cases off by 0.02 to 0.05 eV, or over 10% of a small value.", "search": "Paths were searched with the potential PET-MAD (PET-MAD-S 1.6, learned from r²SCAN without spin), with D3(BJ) added. From 2 choices of reacting atoms it relaxed 98 poses with the bonds half made, tried to climb from 4 of them to saddles, and drove the bonds from 10 other starts, and found 12 paths, repeats included. 3 of the lowest paths were then tried in DFT. The record gives one that runs downhill from the gas if there is one, and otherwise the lowest, preferring those without side reactions. Each saddle has a negative curvature in DFT, and was followed down on both sides. A lower path, or another reaction altogether, may exist. Any barrier between the gas and the path's start wasn't searched for in DFT. Beside those counts, a second search from 22 new starts, with another learned potential, offered DFT two further paths. The lowest product was also sought by a second search, from new starts.", "clusters": "A value “on a cluster” is the slab's in HSE06-D3(BJ), plus the named method's less HSE06-D3(BJ)'s on H16F2Ge9, which is cut from each structure around the reacting atoms, with H on its 15 cut bonds. A gas is its own cluster. Those runs are PySCF's, all-electron and scalar-relativistic (X2C), with density fitting and no counterpoise correction. The functionals are in x2c-TZVPPall with added diffuse functions, and the VV10 and rVV10 terms are evaluated on densities that were converged without them. Whatever the cluster leaves out, such as most of a molecule's binding by dispersion, stays the hybrid's. As a test of the cut, the change from r²SCAN+rVV10 to HSE06-D3(BJ) in the barrier differs by 0.02 eV between cluster and slab, or 1% of that value. In six steps of deposition, ωB97M-V's values on a cluster lay a mean 0.07 eV (6%) from its values on the whole slab in our DFT code, mostly binding more, and 0.19 eV (25%) for one adsorption.", "zero_point_terms": "They are harmonic, from the vibrations of 10 atoms at and around the reacting bonds, with all the others held. DFT's are from central differences of 0.03 Å, which soften the turning of an X–H, so that a free H₂'s or HF's reads up to about 200i cm⁻¹. "}, "known_errors": ["Where 17 saddles from the same search were set against experiments, mostly for small molecules on silicon and metals, r²SCAN+rVV10's energy from the gas was off by 0.38 eV on average (70% of their mean size), and too low in 16. Against seven measured activation energies of eliminations from silanes, halodisilanes and germanes in the gas, r²SCAN+rVV10 with zero-point terms was off by 0.18 eV on average (8%), and missed our mark on the changes between like reactions (0.28 eV off, or about 100% of their mean size). On those molecules ωB97M-V (7%) and CCSD(T) (5%) met our marks. The highest step of one atom's removal didn't predict the measured activation energies of eight whole etches of Si and SiO₂, and missed our mark. Three of those, all by halogens or their atoms, had a stage for which no path to a stable product was found, and the other five were off by 0.8 eV on average (about 80%). These checks, and any counts of repeated searches, are from calculations in our DFT code, another code. The quickest 26 of 28 steps that were searched afresh in both codes had the same sort of outcome, though in one a search found only a part of the path. Their r²SCAN+rVV10 barriers and other energies differed by a mean 0.018 eV (under 2%), and by at most 0.05 eV but for two reaction energies (0.13 and 0.28 eV), whose searches probably found different products. The other 2 weren't compared.", "In a random 44 steps with a whole barrier, a harder search from another seed moved that by a mean 0.04 eV (3%), and lowered no highest saddle by over 0.05 eV, but in two it found only a barrier 0.3 or 0.5 eV (5 or 48%) higher. Of eight with a partial or stray path, it lowered one by 1.05 eV (75% of those barriers' mean). Of 11 with no barrier, it gave a saddle in one. ", "Energies are electronic ones, extrapolated to no smearing, with no zero-point, thermal or entropy terms and no spin–orbit coupling. They hold for this slab and coverage, and the slab's size wasn't varied for this case."], "reacting_bonds": {"mechanism_searched": "The reacting Ge atom gains F, and the Ge atom from which it parts gains H.", "site_and_mechanism": "directly", "bonds_to_form": ["Ge49–F81", "Ge41–H82"], "bonds_to_break": ["F81–H82", "Ge49–Ge41"]}, "outcome": "One saddle was found on the path.", "values": [{"quantity": "barrier", "definition": "The energy of the saddle less that of the path's start.", "eV": {"r²SCAN+rVV10": 1.68, "HSE06-D3(BJ)": 1.85, "rev-vdW-DF2": 1.6, "RPBE": 1.67, "ωB97M-V on a cluster": 1.89, "r²SCAN+rVV10 on a finer k-mesh": 1.68}, "agreement": "The slab's 3 methods with dispersion span 0.25 eV, or 15% of r²SCAN+rVV10's value.", "zero_point_term_to_add_eV": {"r²SCAN+rVV10": -0.13}}, {"quantity": "saddle's energy from the gas", "definition": "The energy of the saddle less that of the reactants apart. It's negative where the saddle lies below the gas's level.", "eV": {"r²SCAN+rVV10": 1.09, "HSE06-D3(BJ)": 1.38, "rev-vdW-DF2": 1.11, "RPBE": 1.53, "ωB97M-V on a cluster": 1.39, "r²SCAN+rVV10 on a finer k-mesh": 1.1}, "agreement": "The slab's 3 methods with dispersion agree on the sign, and span 0.29 eV, or 27% of r²SCAN+rVV10's value. RPBE, without dispersion, has the same sign as r²SCAN+rVV10.", "zero_point_term_to_add_eV": {"r²SCAN+rVV10": -0.06}}, {"quantity": "reverse barrier", "definition": "The energy of the saddle less that of the path's end.", "eV": {"r²SCAN+rVV10": 0.98, "HSE06-D3(BJ)": 1.01, "rev-vdW-DF2": 0.86, "RPBE": 0.92, "ωB97M-V on a cluster": 1.16, "r²SCAN+rVV10 on a finer k-mesh": 0.98}, "agreement": "The slab's 3 methods with dispersion span 0.15 eV, or 15% of r²SCAN+rVV10's value.", "zero_point_term_to_add_eV": {"r²SCAN+rVV10": -0.06}}, {"quantity": "adsorption energy", "definition": "The energy of the path's start less that of the reactants apart. It's negative where the gas binds, before it reacts. Only places near the reacting sites were searched.", "eV": {"r²SCAN+rVV10": -0.58, "HSE06-D3(BJ)": -0.47, "rev-vdW-DF2": -0.49, "RPBE": -0.13, "ωB97M-V on a cluster": -0.5, "r²SCAN+rVV10 on a finer k-mesh": -0.58}, "agreement": "The slab's 3 methods with dispersion agree on the sign, and span 0.11 eV, or 19% of r²SCAN+rVV10's value. RPBE, without dispersion, has the same sign as r²SCAN+rVV10.", "zero_point_term_to_add_eV": {"r²SCAN+rVV10": 0.06}}, {"quantity": "reaction energy", "definition": "The energy of the path's end less that of the reactants apart. It's negative where the step releases energy. The product is the minimum in which this path ends, and may not be the lowest.", "eV": {"r²SCAN+rVV10": 0.11, "HSE06-D3(BJ)": 0.37, "rev-vdW-DF2": 0.24, "RPBE": 0.62, "ωB97M-V on a cluster": 0.23, "r²SCAN+rVV10 on a finer k-mesh": 0.12}, "agreement": "The slab's 3 methods with dispersion agree on the sign, and span 0.26 eV, or 236% of r²SCAN+rVV10's value. RPBE, without dispersion, has the same sign as r²SCAN+rVV10.", "zero_point_term_to_add_eV": {"r²SCAN+rVV10": 0.0}}], "rate_constants": {"about": "log₁₀ of rates in s⁻¹ over one saddle at one site, by harmonic transition-state theory. Each takes its method's energies, and r²SCAN+rVV10's quantum vibrations of the atoms that the zero-point terms cover, with those under 50 cm⁻¹ raised to that. The spread is that of the methods with dispersion. It isn't the whole error, since tunnelling, other paths, anharmonic motion and the other atoms' entropy are left out. None is given where a barrier is too low for the theory, or from a molecule that the method binds by under 3kT. They haven't been checked against measurements, and aren't rates of growth or etching.", "tables": [{"of": "From the gas over the saddle. It's for a free site and an ideal gas at 1 Torr, and holds while adsorbed molecules mostly desorb again. None is given where they would mostly fill the site.", "rates": [{"celsius": 25, "log10_per_second": {"r²SCAN+rVV10": -14.2, "HSE06-D3(BJ)": -19.0, "rev-vdW-DF2": -14.5, "RPBE": -21.7, "ωB97M-V on a cluster": -19.2}, "spread_in_decades": 5.0}, {"celsius": 250, "log10_per_second": {"r²SCAN+rVV10": -6.8, "HSE06-D3(BJ)": -9.5, "rev-vdW-DF2": -7.0, "RPBE": -11.1, "ωB97M-V on a cluster": -9.7}, "spread_in_decades": 2.9}, {"celsius": 600, "log10_per_second": {"r²SCAN+rVV10": -2.8, "HSE06-D3(BJ)": -4.4, "rev-vdW-DF2": -2.9, "RPBE": -5.3, "ωB97M-V on a cluster": -4.5}, "spread_in_decades": 1.7}]}, {"of": "From the path's start over the saddle. The molecule can desorb instead, so this doesn't rank gases by how readily they react.", "rates": [{"celsius": 25, "log10_per_second": {"r²SCAN+rVV10": -13.8, "HSE06-D3(BJ)": -16.6, "rev-vdW-DF2": -12.5, "RPBE": null, "ωB97M-V on a cluster": -17.4}, "spread_in_decades": 4.9}, {"celsius": 250, "log10_per_second": {"r²SCAN+rVV10": -2.5, "HSE06-D3(BJ)": -4.1, "rev-vdW-DF2": -1.8, "RPBE": null, "ωB97M-V on a cluster": -4.6}, "spread_in_decades": 2.8}, {"celsius": 600, "log10_per_second": {"r²SCAN+rVV10": 3.5, "HSE06-D3(BJ)": 2.5, "rev-vdW-DF2": 3.9, "RPBE": null, "ωB97M-V on a cluster": 2.3}, "spread_in_decades": 1.6}]}, {"of": "Backwards from the path's end over the saddle.", "rates": [{"celsius": 25, "log10_per_second": {"r²SCAN+rVV10": -2.8, "HSE06-D3(BJ)": -3.3, "rev-vdW-DF2": -0.8, "RPBE": -1.7, "ωB97M-V on a cluster": -5.8}, "spread_in_decades": 5.0}, {"celsius": 250, "log10_per_second": {"r²SCAN+rVV10": 4.0, "HSE06-D3(BJ)": 3.8, "rev-vdW-DF2": 5.2, "RPBE": 4.6, "ωB97M-V on a cluster": 2.3}, "spread_in_decades": 2.9}, {"celsius": 600, "log10_per_second": {"r²SCAN+rVV10": 7.7, "HSE06-D3(BJ)": 7.5, "rev-vdW-DF2": 8.3, "RPBE": 8.0, "ωB97M-V on a cluster": 6.6}, "spread_in_decades": 1.7}]}]}, "notes": ["A separate search over sites and conformers found no product of this equation alone that lies more than 0.05 eV below this path's."], "states": {"about": "All of these are r²SCAN+rVV10's, unless a key names another method. An atom's number is its place in the cell, and a bonded neighbour is any atom within about 1.3 times the sum of the covalent radii, which at a saddle can be a mere contact. Energies count from the surface before the step, with any arriving gas far away. An imaginary wavenumber is from DFT's curvature along a direction that the optimiser's model gave, so its size is roughly a lower limit. Stiff vibrations are the harmonic ones above 1300 cm⁻¹, of the atoms around the reacting bonds alone. A slab's gap and edges are those of the whole thin slab at its k-points, surface states and underside included, so they aren't the material's own. Those points omit Γ, so they can overstate even the slab's gap, and serve only to compare states. Where a molecule has no bound empty level, its LUMO is a state of its box. The dipole is the whole cell's, and is positive where its positive end is on top. Bader's charges are left out where their basins were doubtful, and on a slab with covalent bonds between like atoms, where their signs can mislead. Hirshfeld's are on another scale, and are usually several times smaller. ", "in_order": [{"state": "the surface before the step", "is": "a minimum", "lengths_Å": {"Ge49–Ge41": 2.44}, "bonded_neighbours_Å": {"Ge41": "Ge49 2.44, Ge56 2.44, Ge36 2.46, Ge33 2.46", "Ge49": "F73 1.74, Ge41 2.44, Ge42 2.44, Ge52 2.52"}, "hirshfeld_charges_e": {"Ge41": 0.0, "Ge49": 0.21}, "gap_eV": {"r²SCAN+rVV10": 1.35, "HSE06-D3(BJ)": 1.74}, "band_edges_from_the_vacuum_eV": {"r²SCAN+rVV10": {"highest_filled": -7.3, "lowest_empty": -5.95}, "HSE06-D3(BJ)": {"highest_filled": -7.6, "lowest_empty": -5.86}}, "dipole_e_Å": -1.77}, {"state": "the arriving gas", "is": "a molecule of HF", "lengths_Å": {"F81–H82": 0.92}, "stiff_vibrations_per_cm": [4055], "bonded_neighbours_Å": {"F81": "H82 0.92", "H82": "F81 0.92"}, "hirshfeld_charges_e": {"F81": -0.22, "H82": 0.22}, "homo_lumo_gap_eV": {"r²SCAN+rVV10": 9.72, "HSE06-D3(BJ)": 10.73}}, {"state": "the path's start", "is": "a minimum", "energy_eV": -0.58, "lengths_Å": {"Ge49–F81": 3.64, "Ge41–H82": 3.21, "F81–H82": 0.94, "Ge49–Ge41": 2.44}, "stiff_vibrations_per_cm": [3630], "bonded_neighbours_Å": {"Ge41": "Ge56 2.43, Ge49 2.44, Ge33 2.45, Ge36 2.46", "Ge49": "F73 1.74, Ge41 2.44, Ge42 2.44, Ge52 2.52", "F81": "H82 0.94", "H82": "F81 0.94"}, "hirshfeld_charges_e": {"Ge41": 0.0, "Ge49": 0.21, "F81": -0.17, "H82": 0.17}, "gap_eV": {"r²SCAN+rVV10": 1.36, "HSE06-D3(BJ)": 1.75}, "dipole_e_Å": -1.64}, {"state": "the saddle", "is": "a saddle", "energy_eV": 1.09, "lengths_Å": {"Ge49–F81": 1.94, "Ge41–H82": 1.89, "F81–H82": 1.12, "Ge49–Ge41": 3.1}, "angles_deg": {"H82–F81–Ge49": 87, "Ge41–Ge49–F81": 68, "F81–H82–Ge41": 161, "Ge49–Ge41–H82": 44}, "imaginary_wavenumber_per_cm": 543, "stiff_vibrations_per_cm": [1355], "bonded_neighbours_Å": {"Ge41": "H82 1.89, Ge56 2.44, Ge33 2.46, Ge36 2.47", "Ge49": "F73 1.75, F81 1.94, Ge42 2.45, Ge52 2.51", "F81": "H82 1.12, Ge49 1.94", "H82": "F81 1.12, Ge41 1.89"}, "hirshfeld_charges_e": {"Ge41": -0.05, "Ge49": 0.31, "F81": -0.09, "H82": 0.07}, "gap_eV": {"r²SCAN+rVV10": 1.24, "HSE06-D3(BJ)": 1.63}, "dipole_e_Å": -1.7}, {"state": "the path's end", "is": "a minimum", "energy_eV": 0.11, "lengths_Å": {"Ge49–F81": 1.73, "Ge41–H82": 1.53, "F81–H82": 2.37, "Ge49–Ge41": 3.61}, "stiff_vibrations_per_cm": [2082], "bonded_neighbours_Å": {"Ge41": "H82 1.53, Ge33 2.43, Ge56 2.43, Ge36 2.44", "Ge49": "F81 1.73, F73 1.76, Ge52 2.49, Ge42 2.49", "F81": "Ge49 1.73", "H82": "Ge41 1.53"}, "hirshfeld_charges_e": {"Ge41": 0.05, "Ge49": 0.36, "F81": -0.2, "H82": -0.07}, "gap_eV": {"r²SCAN+rVV10": 1.36, "HSE06-D3(BJ)": 1.75}, "dipole_e_Å": -1.82}]}, "structures": {"about": "Positions in Å of the reacting groups and the atoms that hold them, with the vacuum along +z. The minima and saddles are r²SCAN+rVV10's. The slab is periodic in its plane, so two bonded atoms may be printed a cell apart.", "the path's start": "Ge33 2.82 5.66 12.70; Ge36 5.67 2.82 12.47; Ge41 4.31 4.19 13.99; Ge42 7.12 7.02 14.04; Ge49 6.17 5.13 15.26; Ge52 7.96 3.35 15.26; Ge56 3.36 2.32 15.21; F73 5.73 5.51 16.90; F81 2.65 5.40 16.18; H82 2.67 4.63 16.72", "the saddle": "Ge33 2.83 5.60 12.70; Ge36 5.66 2.90 12.56; Ge41 4.34 4.29 14.12; Ge42 7.17 7.06 14.02; Ge49 6.85 5.26 15.65; Ge52 8.13 3.14 15.28; Ge56 3.34 2.33 15.18; F73 7.82 5.85 16.98; F81 5.24 5.37 16.73; H82 4.68 5.02 15.82", "the path's end": "Ge33 2.75 5.66 12.62; Ge36 5.67 2.86 12.48; Ge41 4.18 4.17 13.91; Ge42 7.17 7.02 14.14; Ge49 6.97 5.27 15.91; Ge52 8.15 3.17 15.29; Ge56 3.34 2.33 15.26; F73 8.27 5.86 16.95; F81 5.65 5.23 17.03; H82 5.01 5.15 14.74"}, "run_times": ["search for the step's paths with the learned potential PET-MAD and D3(BJ) (82 atoms): 1,232 s on 16 vCPUs (Intel Xeon).", "starts for a second search with the learned potential PET-MAD and D3(BJ) (82 atoms): 260 s on 8 vCPUs (AMD EPYC).", "searches for saddles and their ends with a learned potential, and not DFT (82 atoms): 36 s on one shared H100.", "single points on a second search's paths with the learned potential PET-MAD and D3(BJ) (82 atoms): 67 s on 4 vCPUs (AMD EPYC).", "search for the lowest product with the learned potential PET-MAD and D3(BJ) (82 atoms): 244 s on 16 vCPUs (AMD EPYC).", "first guesses at the step's saddles with the learned potential PET-MAD and D3(BJ) (82 atoms): 378 s on 16 vCPUs (AMD EPYC).", "relaxations with a learned potential, and not DFT (82 atoms): 45 s on one shared H100.", "checks of the proposed structures with the learned potential PET-MAD and D3(BJ) (82 atoms): 15 s on 8 vCPUs (AMD EPYC).", "single points of a molecule or a capped cluster in HSE06-D3(BJ), ωB97M-V, r²SCAN+rVV10, in a triple-zeta basis, in PySCF (25 atoms): 413 s on 16 vCPUs (AMD EPYC).", "single points of a molecule or a capped cluster in HSE06-D3(BJ), ωB97M-V, r²SCAN+rVV10, in a triple-zeta basis, in PySCF (2 atoms): 10 s on 8 vCPUs (AMD EPYC).", "single points of a molecule or a capped cluster in HSE06-D3(BJ), ωB97M-V, r²SCAN+rVV10, in a triple-zeta basis, in PySCF, 3 runs (27 atoms): 249 to 361 s each on 32 vCPUs (AMD EPYC, Intel Xeon)."]}